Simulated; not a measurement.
{"formula": "NbRuSb", "space_group": "F-43m", "property": "core-level shift in X-ray photoemission", "of": {"line": "Sb 3d", "reference": "antimony, in space group 166"}, "method": {"name": "r²SCAN without spin–orbit coupling, with a core electron taken out of one atom in a supercell of 24 atoms, and the valence electrons relaxed (ΔSCF). Our own script subtracts the reference crystal's result", "program": "VASP 6.6.1, with our DFT code and pydefect 0.10.1 for a charged supercell's images", "known_error": "In our tests on 31 lines of mostly covalent crystals with a gap and no oxygen or halogen, it missed the measured shifts by 0.3 eV on average, usually too high, and by about 0.9 in diamond, AlN and ZnS, while in ionic oxides most shifts were about 1 eV too high."}, "notes": ["The hole leaves the supercell charged. The screening part includes a correction of +0.13 eV for its periodic images, with the electrons' permittivity of 20.2 that our DFT code gives in r²SCAN.", "Counted from the valence band's top, as the known error's measurements of such crystals are too, a shift tells as much of that top as of the atom's charge. Counted from the Fermi level, as most spectra are, the line would lie higher by up to that top's real distance from the conduction band. The top is r²SCAN's, whose error differs between kinds of state, so a small shift between two crystals with unlike tops may be the functional's.", "If the valence band's top is mainly of the p states of Sb, spin–orbit coupling would raise it, and the shift with it, by tenths of an eV.", "A positive shift is a higher binding energy than the reference's. The initial-state part is from the level's depth in the ground state, and the screening part is positive where the hole is screened less well than in the reference. Satellites, vibrations and surfaces are left out.", "The level's depth is from the crystal's own cell, and the screening part from two runs of the supercell with the same settings, with the hole and without. There the hole's atom is a species of its own, and the others may have softer PAW files.", "The reference was calculated at its measured structure."], "caution": "The crystal's structure or ground state is in some doubt; see the notes after the results.", "structure": {"cell": {"a": 6.162}, "sites": [["Nb", "4a", 0, 0, 0], ["Ru", "4c", 0.25, 0.25, 0.25], ["Sb", "4b", 0.5, 0.5, 0.5]], "relaxed_in": "r²SCAN", "starting_structure": "a calculated one from the Materials Project"}, "values": {"binding_energy_from_the_valence_band_top_eV": 527.62, "binding_energy_shift_eV": -0.58, "initial_state_part_eV": -0.97, "screening_part_eV": 0.39, "counted_from": "the valence band's top", "reference_counted_from": "the Fermi level"}, "ground_state": {"method": "r²SCAN", "program": "our DFT code", "energy_above_hull_meV_per_atom": 0, "magnetic_order": "none"}, "notes_on_the_results": {"notes": ["The remaining notes are on the crystal's structure and ground state.", "Without spin–orbit coupling, a narrow gap in r²SCAN of a compound of Sb, Te, Hg or Tl can be too wide as well as too narrow."]}, "run_times": {"this_property": ["Our DFT code, r²SCAN DFPT permittivity and Born charges with their ground state (3 atoms, 8×8×8 k-mesh, further k-points of its own for the field's response): 17 s on 4 vCPUs (AMD EPYC).", "pydefect, image-charge correction: 2 s on 4 vCPUs (AMD EPYC).", "Its runs, timed or not, include those on its reference."]}}